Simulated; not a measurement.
{"formula": "Y2Ti2O7", "space_group": "Fd-3m", "property": "relaxed structure and ground state", "method": {"name": "BLYP", "program": "dft", "in_general": "The crystal is relaxed with density functional theory in a plane-wave PAW code, using BLYP, a GGA functional, with spin. DFT starts from a learned potential's guess (PET-MAD or PET-OMat) where that lies near the starting structure, and from the starting structure too where the guess goes far. A few collinear magnetic orders are tried wherever a moment survives, and the relaxation keeps the starting symmetry unless such an order lowers it. All this is at 0 K, for perfectly ordered crystals, without zero-point energy, spin–orbit coupling, a Hubbard U or long-range dispersion forces."}, "values": {"volume_Å3_per_atom": 12.23, "density_g_per_cm3": 4.76, "formation_energy_eV_per_atom": -3.481, "band_gap_eV": 2.74, "least_direct_gap_eV": 2.77, "magnetic_order": "none"}, "structure": {"origin_choice": 2, "cell": {"a": 10.248}, "sites": [["Y", "16c", 0, 0, 0], ["Ti", "16d", 0.5, 0.5, 0.5], ["O", "8a", 0.125, 0.125, 0.125], ["O", "48f", 0.4207, 0.125, 0.125]], "relaxed_in": "BLYP", "starting_structure": "a measured one from the Crystallography Open Database", "before_relaxation": {"space_group": "Fd-3m", "origin_choice": 2, "cell": {"a": 10.099}, "sites": [["Y", "16c", 0, 0, 0], ["Ti", "16d", 0.5, 0.5, 0.5], ["O", "8a", 0.125, 0.125, 0.125], ["O", "48f", 0.4247, 0.125, 0.125]]}}, "measured": ["Measured at 293 K: a = 10.099 Å (Chtoun et al., European Journal of Solid State and Inorganic Chemistry 34, 553, 1997; COD 4030878). The relaxed volume is 4.5% larger. In the measured cell, the relaxed fractional coordinates put every atom within 0.04 Å of its measured place."], "notes_on_the_results": {"notes": ["Relaxed Y₂Ti₂O₇: space group Fd-3m, 22 atoms in the primitive cell, 12.23 Å³ per atom, 4.76 g/cm³", "Neighbours: Y has 8 O (2 at 2.22 and 6 at 2.52 Å, the nearest two 180° apart). Ti has 6 O at 1.99 Å [TiO₆ octahedron, angles 84 to 96°]. O1 has 4 Y at 2.22 Å. O2 has 2 Ti at 1.99 Å (132° apart) and 2 Y at 2.52 Å. The shortest Y–Y distance is 3.62 Å, Y–Ti 3.62 Å and Ti–Ti 3.62 Å.", "Formation energy: −3.481 eV per atom, from hcp Y (space group P6_3/mmc), hcp Ti (space group P6_3/mmc) and O₂ molecules.", "Magnetism: no moments survive from a start with parallel spins.", "Band gap (BLYP): 2.74 eV, indirect, from X to Γ. The least direct gap is 2.77 eV, at Γ."]}, "run_times": {"this_calculation": ["BLYP single point, 2 runs (22 atoms): 5 s (5×5×5 k-mesh) and 14 s (4×4×4 k-mesh, spin-polarised) on 4 vCPUs (AMD EPYC).", "BLYP relaxation (22 atoms, 4×4×4 k-mesh, 5 steps): 23 s on 4 vCPUs (AMD EPYC).", "BLYP single point with band energies, 2 runs (22 atoms, 4×4×4 k-mesh): 8 s (bands at 20 k-points) and 10 s (bands at 5 k-points) on 4 vCPUs.", "Together these used 4.0 vCPU-minutes."]}}